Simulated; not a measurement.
{"formula": "Na14Zn2S9", "space_group": "P-3", "property": "spin–orbit splittings at the band edges", "method": {"name": "r²SCAN with spin–orbit coupling", "program": "dft", "known_error": "In our tests on 11 semiconductors with no atom heavier than tellurium, r²SCAN's split-off energies were typically 5% under the measured ones (in Carrier and Wei, arXiv:cond-mat/0403409), while its gaps are usually too narrow, and its spin splittings have had only one test against measurement (Sakano et al., arXiv:1205.3005)."}, "notes": ["The bands, and so the gap, were made self-consistent with spin–orbit coupling, with no atom moved.", "The crystal has an inversion, which with time reversal keeps every level twofold, so no band's spins are split.", "The remaining notes are on the crystal's structure and ground state.", "The gap in r²SCAN is typically 20 to 30% too narrow, by our tests."], "caution": "Some of these results are doubtful; see the notes after them.", "values": {"r²SCAN_gap_without_the_coupling_eV": 2.91, "r²SCAN_gap_with_the_coupling_eV": 2.89, "valence_top_at": "Γ", "conduction_bottom_at": "Γ", "valence_spin_splitting_meV": 0, "valence_spin_splitting_coefficient_α_eV_Å": 0, "conduction_spin_splitting_meV": 0, "conduction_spin_splitting_coefficient_α_eV_Å": 0}, "structure": {"cell": {"a": 7.793, "c": 10.959}, "sites": [["Na", "2c", 0, 0, 0.2509], ["Na", "6g", 0.0278, 0.3547, 0.0909], ["Na", "6g", 0.0612, 0.6854, 0.4066], ["Zn", "2d", "1/3", "2/3", 0.7398], ["S", "1a", 0, 0, 0], ["S", "2d", "1/3", "2/3", 0.959], ["S", "6g", 0.0588, 0.6959, 0.6639]], "relaxed_in": "r²SCAN", "starting_structure": "a calculated one from the Alexandria database"}, "ground_state": {"method": "r²SCAN", "program": "dft", "energy_above_hull_meV_per_atom": 20, "magnetic_order": "none"}, "notes_on_the_results": {"notes": ["Without the coupling, the valence edge at Γ has three levels within 7.4 meV. With it, the second pair of levels there lies 3.3 meV lower than the first, and the third 67 meV lower. The closest fit to one threefold level has a split-off energy of 65 meV. That doesn't count as a value, since without the coupling another level lies only 197 meV beyond them, and may be among those pairs.", "Without the coupling, the conduction edge isn't a threefold level that lies clear of the other bands, so it gets no split-off energy."]}, "run_times": {"this_property": ["r²SCAN+SOC single point with band energies (25 atoms, 18 k-points, with a search for the band edges over many further k-points): 8 s on 16 vCPUs (AMD EPYC)."]}}